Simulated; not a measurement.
{"formula": "Sr2SnS4", "space_group": "Ama2", "property": "point defect", "of": {"defect": "F on S's site", "site": ["S", "4b", 0.25, 0.0701, 0.8145]}, "method": {"name": "HSE06 supercell at one k-point, with the atoms held where r²SCAN+rVV10 left them after a search in PBEsol, and corrected for its size", "program": "VASP 6.6.1, with our DFT code for the band gap and the permittivities, and pydefect 0.10.1 for the correction"}, "notes": ["Charges from +1 to −1 were calculated, in a supercell of 56 atoms whose images lie 12.3 Å apart. There, at one mean-value k-point, away from Γ, VASP relaxed 13 defect structures with PBEsol, and then, with r²SCAN+rVV10, the best at each charge that the defect held. A relaxation stops, often at its first step in the second functional, once it is predicted to gain under 4 meV more in the first or 8 meV in the second, and that gain is counted. One that runs out of steps may have up to 50 meV left. The size correction (after Kumagai and Oba) uses a static permittivity of 10.5 to 11.2 by axis. Of three sites it is on the one that is lowest at a charge of +1, by 0.27 and 0.58 eV in PBEsol. Its other charges were started only there, and on another site its levels may differ.", "Only the nearest neighbours are listed, so longer bonds may be left out.", "The remaining notes are on the crystal's structure and ground state.", "The gap in r²SCAN+rVV10 is typically 20 to 30% too narrow, by our tests."], "caution": "Some of these results are doubtful; see the notes after them.", "values": {"host_band_gap_eV": 3.61, "stable_charges": [1, -1], "transition_levels": [{"charges": "+1/-1", "above_valence_band_eV": 2.27, "below_conduction_band_eV": 1.34}]}, "structure": {"cell": {"a": 9.981, "b": 10.312, "c": 7.269}, "sites": [["Sr", "4a", 0, 0, 0], ["Sr", "4b", 0.25, 0.1912, 0.4607], ["Sn", "4b", 0.25, 0.2773, 0.9725], ["S", "4b", 0.25, 0.0701, 0.8145], ["S", "4b", 0.25, 0.4396, 0.7378], ["S", "8c", 0.0546, 0.2742, 0.1646]], "relaxed_in": "r²SCAN+rVV10", "starting_structure": "a measured one from the Crystallography Open Database"}, "ground_state": {"method": "r²SCAN+rVV10", "program": "our DFT code", "energy_above_hull_meV_per_atom": 20, "magnetic_order": "none"}, "notes_on_the_results": {"notes": ["VASP then ran HSE06 on three of the defect's structures and on the perfect cell, with the atoms held. Those are the states that were stable in r²SCAN or might become so, and the hybrid hasn't tested any other charge. The valence-band top is the perfect cell's highest level, moved by r²SCAN's step from its k-point to the true top, and the gap of 3.6 eV is HSE06's by our DFT code. These values leave out spin–orbit coupling, which narrows the ground state's gap by 0.02 eV.", "As the Fermi level rises through the gap, the defect's charge goes from +1 to −1. (+1/−1) lies 2.27 eV above the valence-band top and 1.34 eV below the conduction-band bottom. It takes more than one electron at once (negative U), and there the charge 0 lies 0.25 eV higher.", "Counting from the valence-band top, the study from r²SCAN+rVV10's energies, in the same gap, has (+1/−1) at 2.19 eV.", "At a charge of +1, it has 1 Sn at 2.16 Å and 3 Sr at 2.62 to 2.91 Å, where S had 1 Sn at 2.43 Å and 3 Sr at 2.86 to 2.93 Å, and lies 0.6 Å off the site. At a charge of −1, it has 3 Sr at 2.51 to 2.60 Å, where S had 1 Sn at 2.43 Å and 3 Sr at 2.86 to 2.93 Å (of which 1 Sn is now 3.20 Å away), and lies 0.9 Å off the site.", "HSE06 often makes so wide a gap too narrow, by a few tenths of an eV or, in the widest, by over 2 eV, so levels may lie further from one edge or both than is given, and one just inside the true gap may be missed."], "on_the_method": {"known_error": "Twenty donors' levels were 0.13 eV from measured ones on average, but the eight deeper than 0.1 eV were 0.3 off and the worst 1.2."}}, "run_times": {"this_property": ["Our DFT code, r²SCAN single point, 2 runs (14 atoms): 14 s (32 k-points) and 26 s (108 k-points) on 4 vCPUs (AMD EPYC).", "Our DFT code, r²SCAN single point with band energies (14 atoms, 32 k-points, bands at 55 k-points): 16 s on 16 vCPUs (AMD EPYC).", "Our DFT code, r²SCAN single point with band energies (14 atoms, 32 k-points, bands at 15 k-points): 21 s on 4 vCPUs (AMD EPYC).", "Our DFT code, HSE06 single point with band energies (14 atoms, 18 k-points, bands at 2 k-points): 54 s on 16 vCPUs (AMD EPYC).", "Our DFT code, r²SCAN single point with band energies (14 atoms, 63 k-points, bands at 4 k-points): 15 s on 4 vCPUs (AMD EPYC).", "Our DFT code, r²SCAN DFPT Γ-point phonons, permittivity and Born charges with their ground state (14 atoms, 32 k-points, further k-points of its own for the field's response): 35 s on 16 vCPUs (AMD EPYC).", "pydefect, finite-size charge corrections, 14 runs: 2 to 3 s each on 4 vCPUs, summing to 29 s.", "Its runs, timed or not, include those on the perfect crystal, and the semilocal search for the defect's structures."]}}